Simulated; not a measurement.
{"step": "Al(CH3CH(CH2)CH3)2(Cp)* → Al(CH3CH(CH2)CH3)2* + (Cp)*", "abbreviations": {"CH3CH(CH2)CH3": "isobutyl, C4H9", "Cp": "cyclopentadienyl, C5H5"}, "face": "γ-TiAl(110)", "about": "Part of a network of reactions for the thermal atomic layer deposition of TiAl on itself. The slab was cut from the crystal at rev-vdW-DF2's lattice (a = 2.808, c = 4.064 Å), and is 8.4 Å thick, with its lowest 57% of atoms held and Al outermost. Its indices are those of the usual four-atom cell, whose a is √2 times that one. In rev-vdW-DF2 it had the lowest surface energy, by only 1 to 3%, of 8 endings of 5 low-index faces that aren't polar, each in its smallest cell, at chemical potentials midway between those of the film's equilibria with its two neighbouring solids. In rev-vdW-DF2's tests of this slab with Cl, CO and an adatom, a finer k-mesh than the energies' moved an energy of adsorption by up to 0.02 eV (1.3%), a wider cell (where the site was the same) by 0.02 eV (1.4%), and more held layers by 0.09 eV (6.0%), where the percentages are of those energies' mean size. The film is taken to be this form of the crystal, though it may grow in another, or be amorphous. The clean slab has no moment in rev-vdW-DF2, but r²SCAN+rVV10 has a magnetic state that is 5 meV an atom lower, which isn't used.", "method": "Plane-wave PAW DFT in our DFT code. rev-vdW-DF2 made the structures and vibrations, from starts that learned potentials proposed, and r²SCAN+rVV10, optB88-vdW and RPBE are single points on those structures. optB88-vdW is close kin to rev-vdW-DF2, so their agreement shows little, and RPBE has no dispersion, so it binds large fragments too weakly. A star marks what is adsorbed. Each fragment is alone in its cell on a clean face, where a film that grows is crowded and rough. Energies are electronic, with no zero-point energy unless they say so. The slab is Al64Ti48, with its lowest 64 atoms held, in a cell of 1.83 nm² by 27.5 Å, with a dipole correction. Its k-mesh is 2×2 shifted for structures and 2×2 shifted for energies, which are extrapolated from a Gaussian smearing of 0.2 eV. Each energy had a search for lower electronic states. rev-vdW-DF2's also tested for a magnet, and the other methods have spin only where it found one. Wavenumbers are with the slab held still, so by the reduced mass the stretch of a bond to one of its atoms is too low, by up to about half where that atom is much the lighter. Reactants and products are each at their lowest found, and apart, from runs that aren't among those timed here. Free molecules and solids were relaxed in rev-vdW-DF2 too, in cells and meshes of their own, and each method has one cutoff for them and the slab. Atoms count as bonded within 1.22 times the sum of their covalent radii plus 0.1 Å, and hollows of different stacking aren't told apart.", "search": "The learned potential PET-MAD began 32 scans, and refined the lowest, which it also tried at 24 other places. Another learned potential climbed from 32 copies of the lowest tops. DFT tried 2 of the lowest paths, and a lower one may exist. Moves between sites and conformers are taken to be faster than the step. One calculator jumped between all these structures, which is the likely cause of any warning on its trajectory's energy.", "known_errors": ["Against 15 barriers of small molecules on Ru, Rh, Ir and NiAl, derived from measurements (three are those of functionals that match molecular beams, one of them RPBE), the mean absolute error was 0.41 eV (46% of the mean size) in rev-vdW-DF2, 0.50 (55%) in r²SCAN+rVV10, 0.35 (39%) in optB88-vdW and 0.16 (18%) in RPBE. On average rev-vdW-DF2 put the 7 from the gas 0.56 eV (77%) too low, the 5 splittings on the surface 0.29 eV (31%) too low and the 3 recombinations 0.28 eV (22%) too high. In rev-vdW-DF2, 29 differences between them of over 0.2 eV (0.87 on average) were 58% off, and 86% had the right sign. So rev-vdW-DF2 missed our pass mark (0.2 eV and 25%, with differences under 50% off and 85% right in sign). RPBE met it. Trends between faces are barely tested. No measured case had a halogen, a precursor or a large ligand, or was on Mo or a silicide.", "In all 26 whole reactions that were checked against tabulated enthalpies (of metal halides, carbonyls and RuO₄), all four methods put the way from the gaseous precursor to the film too far uphill, by a mean 1.6 to 1.9 eV a molecule (47% to 57% of the mean size). Their spread doesn't show this error, and how it's shared among the steps is unknown.", "A random 162 steps were searched again on PET-MAD alone, about three times as hard and from another seed. In rev-vdW-DF2 its top was over 0.1 eV lower (about 14% of a typical barrier) in 24, and that much higher in 11. Only 10 of the lower ones were converged saddles that lead to the products, and those were at most 0.5 eV lower.", "As a test of the program alone, VASP made r²SCAN+rVV10 single points on the same structures for 1099 steps of smaller fragments without spin. Its barriers differed from our DFT code's by a mean 0.004 eV (0.6% of their mean size), and by at most 0.03."], "outcome": "In DFT a rough band between a minimum of the reactants and one of the products showed no saddle above both, so the top is the highest minimum on it.", "top_above_the_reactants_eV": {"rev-vdW-DF2": -0.02, "r²SCAN+rVV10": -0.02, "optB88-vdW": 0.0, "RPBE": -0.03, "range": "0.03 eV, of values near zero (0.02 eV without RPBE)"}, "top_above_the_free_molecule_eV": {"rev-vdW-DF2": -0.92, "r²SCAN+rVV10": -0.98, "optB88-vdW": -0.97, "RPBE": 0.82, "range": "1.80 eV, 195% of their mean size (0.06 eV without RPBE)", "signs": "differ, but only by RPBE's"}, "reaction_energy_eV": {"rev-vdW-DF2": -0.72, "r²SCAN+rVV10": -0.73, "optB88-vdW": -0.67, "RPBE": -0.89, "range": "0.22 eV, 29% of their mean size (0.06 eV without RPBE)", "signs": "agree"}, "rates": {"about": "By transition-state theory, at kT/h over the highest in free energy of the top and the two sides, with no tunnelling, diffusion or count of equivalent paths. Where two fragments meet, a constant is per site, and is to be multiplied by both coverages. The adsorbate's atoms vibrate harmonically on a rigid slab, with imaginary modes and those under 50 cm⁻¹ raised to that, which understates the entropy of what is loosely bound.", "°C": [200, 300, 400], "forward": "In every method its free energy only falls, so it's at the theory's ceiling of kT/h, about 1e13 per s.", "backward": {"rev-vdW-DF2_zero_point_change_to_the_top_eV": 0.03, "rev-vdW-DF2_prefactor_over_the_top_at_300_°C_per_s": "1.5e+12", "log10_rate_constant_per_s": {"rev-vdW-DF2": [3.9, 5.3, 6.4], "r²SCAN+rVV10": [3.8, 5.3, 6.3], "optB88-vdW": [4.4, 5.8, 6.7], "RPBE": [2.0, 3.8, 5.1], "range": [2.4, 2.0, 1.6], "range_without_RPBE": [0.6, 0.5, 0.4]}}, "from_the_gas": {"about": "Of an ideal gas that is trapped at every collision, and then either leaves or takes this step, on 15 sites a nm².", "collisions_per_site_and_s_at_10_Pa": [5600.0, 5100.0, 4700.0], "log10_chance_per_collision": {"rev-vdW-DF2": [0.0, -0.1, -0.4], "r²SCAN+rVV10": [0.0, 0.0, -0.2], "optB88-vdW": [0.0, 0.0, -0.2], "RPBE": [-16.3, -14.5, -13.2], "range": [16.3, 14.5, 13.0], "range_without_RPBE": [0.0, 0.1, 0.2]}}}, "in_rev-vdW-DF2": {"apart": {"Al(CH3CH(CH2)CH3)2(Cp)*": "Al to 2 Al and 1 Ti; C to 1 Al", "Al(CH3CH(CH2)CH3)2*": "Al to 3 Al and 1 Ti; C to 1 Al", "(Cp)*": "C to 1 Al (×2)"}, "along_the_path": {"before": {"eV_against_the_top_on_the_structures_mesh": 0.0, "parting_Al1–C30_Å": 2.31, "bonded": "Al to 2 Al and 1 Ti; C to 1 Al (×2)"}, "top": {"eV_against_the_top_on_the_structures_mesh": 0.0, "parting_Al1–C30_Å": 2.31, "bonded": "Al to 2 Al and 1 Ti; C to 1 Al (×2)"}, "after": {"eV_against_the_top_on_the_structures_mesh": -0.1, "parting_Al1–C30_Å": 3.12, "bonded": "Al to 3 Al and 1 Ti; C to 1 Al (×3)"}}, "at_the_top": {"bonds_to_the_slab_Å": {"Al1–Al(s)": [2.65, 2.98], "Al1–Ti(s)": [3.03], "C15–Al(s)": [2.38], "C36–Al(s)": [2.41]}, "own_bonds_Å": {"Al1–C2": 2.04, "C2–C5": 1.55, "C5–C7": 1.53, "C5–C11": 1.53, "Al1–C15": 2.16, "C15–C18": 1.55, "C18–C20": 1.53, "C18–C24": 1.53, "Al1–C30": 2.31, "C28–C30": 1.42, "C30–C32": 1.45, "C32–C34": 1.39, "C28–C36": 1.41, "C34–C36": 1.43}, "bader_charge_e": -0.78, "bader_charges_e": {"Al1": 1.56, "C2": -0.63, "C5": 0.09, "C7": 0.02, "C11": 0.02, "C15": -0.78, "C18": 0.09, "C20": 0.01, "C24": 0.02, "C28": -0.04, "C30": -0.36, "C32": -0.19, "C34": -0.09, "C36": -0.29}, "work_function_eV": {"clean": 4.27, "with_it": 3.95}, "d_band_centre_of_the_bonded_atoms_when_clean_eV": 1.13, "largest_move_of_a_slab_atom_Å": 0.15, "wavenumbers_cm-1": "38 43 50 55 65 79 86 102 113 115 124 138 142 153 167 189 194 214 242 247 274 279 300 317 332 370 375 398 459 511 518 556 571 584 621 699 721 754 791 804 816 821 854 864 896 899 917 940 942 944 971 1000 1004 1013 1035 1040 1051 1060 1105 1143 1157 1169 1175 1194 1222 1227 1293 1300 1303 1320 1327 1336 1338 1349 1356 1360 1364 1373 1403 1429 1431 1432 1435 1443 1445 1453 1454 1457 2770 2805 2858 2870 2899 2905 2907 2929 2930 2937 2966 2985 2992 2992 2994 2995 3005 3011 3059 3095 3124 3138 3148", "structure_Å": "Al1 0.00 0.00 1.76; C2 -1.12 1.40 2.74; H3 -2.12 1.21 2.28; H4 -0.84 2.38 2.29; C5 -1.35 1.64 4.25; H6 -2.22 2.32 4.32; C7 -1.72 0.38 5.03; H8 -2.00 0.63 6.07; H9 -2.57 -0.14 4.57; H10 -0.88 -0.32 5.08; C11 -0.20 2.38 4.94; H12 0.07 3.30 4.39; H13 0.71 1.76 5.01; H14 -0.48 2.66 5.96; C15 -0.77 -1.89 2.47; H16 -1.66 -1.36 2.86; H17 -1.27 -2.71 1.90; C18 -0.07 -2.63 3.64; H19 0.45 -1.90 4.28; C20 0.96 -3.65 3.17; H21 1.48 -4.12 4.02; H22 0.48 -4.45 2.58; H23 1.73 -3.19 2.53; C24 -1.12 -3.33 4.52; H25 -1.66 -4.09 3.92; H26 -1.86 -2.62 4.91; H27 -0.64 -3.85 5.37; C28 3.06 -0.65 2.91; H29 3.11 -1.72 3.12; C30 1.91 0.17 3.04; H31 1.12 -0.07 3.75; C32 2.33 1.53 2.74; H33 1.72 2.42 2.86; C34 3.69 1.50 2.44; H35 4.30 2.36 2.16; C36 4.15 0.15 2.51; H37 5.20 -0.16 2.52; Ti(s) -0.39 0.53 -1.20; Al(s) -0.49 -2.01 0.11; Al(s) 1.96 1.50 0.10; Al(s) 4.19 -0.25 0.14"}}, "notes": ["Whatever has over nine atoms other than H is in a wider cell than the rest. Each energy is taken against its own cell's clean slab.", "Another path has a saddle in rev-vdW-DF2, at +0.27 eV from this top.", "In RPBE the reactant lies above the free molecule at this structure, so that method's rates here mean little.", "No barrier was sought between the gas and its adsorbed state."], "run_times": ["a search for a fragment's poses with the learned potential PET-MAD (149 atoms): 2,893 s on 16 vCPUs (Intel Xeon).", "a search for a step's saddles with the learned potential PET-MAD (149 atoms): 5,138 s on 16 vCPUs (Intel Xeon).", "rev-vdW-DF2 search for a saddle and its ends in our DFT code, with the learned potential PET-MAD choosing the steps, 2 runs (149 atoms): 349 to 6,149 s each on 16 vCPUs (Intel Xeon).", "rev-vdW-DF2 relaxation of a slab in our DFT code (112 atoms): 58 s on 16 vCPUs (AMD EPYC).", "rev-vdW-DF2 single point on a slab in our DFT code, with a search for lower electronic states, 3 runs (112 to 149 atoms): 32 to 606 s each on 16 vCPUs (AMD EPYC).", "r²SCAN+rVV10 single point on a slab in our DFT code, with a search for lower electronic states, 2 runs (112 to 149 atoms): 96 to 315 s each on 16 vCPUs (AMD EPYC).", "optB88-vdW single point on a slab in our DFT code, with a search for lower electronic states, 2 runs (112 to 149 atoms): 53 to 92 s each on 16 vCPUs (AMD EPYC, Intel Xeon).", "RPBE single point on a slab in our DFT code, with a search for lower electronic states, 2 runs (112 to 149 atoms): 35 to 163 s each on 16 vCPUs (AMD EPYC, Intel Xeon).", "searches for saddles and their ends with a learned potential, and not DFT (149 atoms): 31 s on one shared H100.", "rev-vdW-DF2 force constants of an adsorbate by finite differences in our DFT code, 7 runs (149 atoms): 936 to 1,849 s each on 16 vCPUs (AMD EPYC, Intel Xeon)."]}